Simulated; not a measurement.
{"material": "monolayer PtSe₂ on Bi(0001)", "family": "contacts to monolayer semiconductors", "design": {"channel": "PtSe2", "contact": "Bi", "face": null}, "system": "monolayer PtSe₂ on Bi(0001)", "channel": "PtSe₂", "contact": "Bi", "contact_structure": "arsenic type", "contact_face": "(0001)", "method": "One unstrained sheet on a slab of the contact, relaxed in r²SCAN+rVV10 by our DFT code, with 0.1 eV of Gaussian smearing, from a structure that the learned potential PET-MAD had chosen and relaxed. The free sheet's HSE06 band edges, with spin–orbit shifts from r²SCAN in VASP, are placed by the electrostatic potential at the sheet's innermost atoms. The values are the cells' weighted mean.", "check_against_measurements": {"summary": "Against published spectra of 18 monolayers on clean conductors (such as those of Bruix et al.), hole barriers were 0.20 eV off (root mean square, and 0.64 at worst), and the change from one channel to another 0.13 eV off, while three monolayer transistors' electron barriers (Xing et al. and Liu et al.) were 0.16 to 0.63 eV under the calculated ones. The change from one contact to another is much less sure: in those spectra it was 0.23 eV off, no better than predicting no change (0.20), and in devices, mostly of thicker flakes that were calculated as one sheet, it was 0.34 eV off against 0.42, a gain that rests on one laboratory's series, with only 5 of 14 large calculated changes measured at half their size or more. One more measured contact gave no result, as its relaxation didn't settle. A later comparison, with one spectrum each of MoSSe, WSSe, PtTe₂, phosphorene, arsenene and PbI₂ (such as that of Sakano et al.), was worse: their hole barriers were 0.38 eV off (0.73 for phosphorene), and a change of channel 0.41 eV, against 0.73 for predicting none. Beyond those, only the dichalcogenides of Mo and W, PtSe₂, InSe and GaSe were compared. The other properties, the metallic compounds and most of the other contacts weren't.", "properties": {"electron barrier": {"bar": "missed, with an error of 0.23 eV in a change of contact in spectra, against 0.20 for predicting no change, though it met the bar in devices and, over all the spectra, for a change of channel", "least_change_taken_as_resolved": "0.45 eV"}, "hole barrier": {"bar": "missed, with an error of 0.23 eV in a change of contact in spectra, against 0.20 for predicting no change, though it met the bar in devices and, over all the spectra, for a change of channel", "least_change_taken_as_resolved": "0.45 eV"}}, "failed": {"a barrier's change between two contacts, against spectra": "an error in a change of 0.23 eV, against a bar of 0.40 and 0.20 for predicting no change, though it beat that against devices"}}, "limits": "This is an ideal, clean and static contact to an undoped sheet, unlike a metal that is evaporated straight onto one. The free sheet's edges are moved rigidly, which leaves out the contact's screening of the gap and the mixing of their states. Barriers read from transistors can be far lower. Only pure Fe, Co and Ni have spin, and no charge density wave is looked for, though a contact's free top layer can relax into one. The sheet can shift one thin slab's work function by up to about 0.3 eV.", "definitions": "The electron barrier is the sheet's conduction edge less the Fermi level, and the hole barrier the Fermi level less its valence edge. The spacing is between the two facing planes of atoms. The work of separation parts the two without letting either relax.", "free_sheet": {"structure": "1T", "lattice_A": [3.684, 3.684], "ionisation_energy_eV": 5.874, "electron_affinity_eV": 4.133}, "values": {"electron_barrier_eV": 0.401, "hole_barrier_eV": 1.341, "work_function_of_slab_underside_eV": 3.979, "vacuum_level_change_on_adding_sheet_eV": 0.536, "rigid_work_of_separation_J_per_m2": 0.319, "spacing_between_outer_planes_A": 3.109}, "cells": [{"contact_thickness": "6 planes", "contact_strains": [-0.0202, -0.0202], "area_A2": 152.83, "weight": 0.5, "values": {"electron_barrier_eV": 0.396, "hole_barrier_eV": 1.345, "work_function_of_slab_underside_eV": 3.975, "vacuum_level_change_on_adding_sheet_eV": 0.536, "rigid_work_of_separation_J_per_m2": 0.316, "spacing_between_outer_planes_A": 3.105}, "largest_force_eV_per_A": 0.033, "structure_from_learned_potential": {"cell_A": [[-3.684, 12.763, 0.0], [-9.211, -9.572, 0.0], [0.0, 0.0, 30.016]], "symbols": ["Pt", "Se", "Se", "Pt", "Se", "Se", "Pt", "Se", "Se", "Pt", "Se", "Se", "Pt", "Se", "Se", "Pt", "Se", "Se", "Pt", "Se", "Se", "Pt", "Se", "Se", "Pt", "Se", "Se", "Pt", "Se", "Se", "Pt", "Se", "Se", "Pt", "Se", "Se", "Pt", "Se", "Se", "Bi", "Bi", "Bi", "Bi", "Bi", "Bi", "Bi", "Bi", "Bi", "Bi", "Bi", "Bi", "Bi", "Bi", "Bi", "Bi", "Bi", "Bi", "Bi", "Bi", "Bi", "Bi", "Bi", "Bi", "Bi", "Bi", "Bi", "Bi", "Bi", "Bi", "Bi", "Bi", "Bi", "Bi", "Bi", "Bi", "Bi", "Bi", "Bi", "Bi", "Bi", "Bi", "Bi", "Bi", "Bi", "Bi", "Bi", "Bi", "Bi", "Bi", "Bi", "Bi", "Bi", "Bi"], "positions_A": [[-15.935, -4.229, 21.632], [-15.933, -2.125, 23.011], [-14.111, -3.119, 20.312], [-17.791, -1.047, 21.687], [-17.823, 1.092, 23.016], [-15.95, 0.032, 20.402], [-19.645, 2.146, 21.637], [-19.644, 4.287, 22.948], [-17.8, 3.189, 20.328], [-14.095, -1.028, 21.684], [-14.091, 1.117, 23.015], [-12.286, 0.053, 20.323], [-15.96, 2.163, 21.69], [-15.949, 4.326, 22.964], [-14.144, 3.197, 20.321], [-17.795, 5.348, 21.604], [-17.762, 7.466, 22.941], [-15.968, 6.406, 20.246], [-12.268, 2.171, 21.636], [-12.271, 4.317, 22.945], [-10.432, 3.216, 20.268], [-14.113, 5.354, 21.585], [-14.11, 7.476, 22.914], [-12.256, 6.398, 20.246], [-15.942, 8.54, 21.58], [-15.916, 10.644, 22.958], [-14.1, 9.616, 20.244], [-8.58, 2.156, 21.598], [-8.578, 4.274, 22.946], [-6.74, 3.228, 20.267], [-10.421, 5.344, 21.602], [-10.458, 7.455, 22.962], [-8.552, 6.421, 20.323], [-12.268, 8.53, 21.585], [-12.292, 10.644, 22.944], [-10.386, 9.583, 20.318], [-14.105, 11.731, 21.6], [-14.1, 13.861, 22.947], [-12.257, 12.787, 20.267], [-2.458, 8.477, 17.241], [-5.57, 5.266, 17.243], [-1.228, 4.256, 17.319], [-8.604, 2.132, 17.218], [-4.272, 1.086, 17.234], [0.061, -0.004, 17.236], [-7.398, -2.063, 17.242], [-6.758, 9.575, 17.175], [-9.86, 6.4, 17.236], [-10.411, 3.922, 15.551], [-4.266, 10.277, 15.577], [-9.249, -0.332, 15.555], [-7.393, 7.061, 15.58], [-3.097, 5.976, 15.622], [-8.02, -4.558, 15.617], [-6.146, 2.8, 15.554], [-1.788, 1.783, 15.615], [-4.932, -1.384, 15.577], [-11.053, 1.418, 12.976], [-4.913, 7.8, 12.976], [-9.825, -2.836, 12.976], [-7.983, 4.609, 12.976], [-3.684, 3.545, 12.976], [-8.597, -7.091, 12.976], [-6.755, 0.354, 12.976], [-2.456, -0.709, 12.976], [-5.527, -3.9, 12.976], [-6.141, -6.382, 11.326], [-9.211, -9.572, 11.326], [-8.597, 2.127, 11.326], [-3.07, -3.191, 11.326], [-2.456, 8.509, 11.326], [-7.369, -2.127, 11.326], [-5.527, 5.318, 11.326], [-1.228, 4.254, 11.326], [-4.298, 1.064, 11.326], [-10.439, 3.9, 8.657], [-4.298, 10.282, 8.657], [-9.211, -0.354, 8.657], [-7.369, 7.091, 8.657], [-3.07, 6.027, 8.657], [-7.983, -4.609, 8.657], [-6.141, 2.836, 8.657], [-1.842, 1.773, 8.657], [-4.913, -1.418, 8.657], [-5.527, -3.9, 7.0], [-8.597, -7.091, 7.0], [-7.983, 4.609, 7.0], [-2.456, -0.709, 7.0], [-11.053, 1.418, 7.0], [-6.755, 0.354, 7.0], [-4.913, 7.8, 7.0], [-9.825, -2.836, 7.0], [-3.684, 3.545, 7.0]]}, "structure_after_dft": {"cell_A": [[-3.684, 12.763, 0.0], [-9.211, -9.572, 0.0], [0.0, 0.0, 30.016]], "symbols": ["Pt", "Se", "Se", "Pt", "Se", "Se", "Pt", "Se", "Se", "Pt", "Se", "Se", "Pt", "Se", "Se", "Pt", "Se", "Se", "Pt", "Se", "Se", "Pt", "Se", "Se", "Pt", "Se", "Se", "Pt", "Se", "Se", "Pt", "Se", "Se", "Pt", "Se", "Se", "Pt", "Se", "Se", "Bi", "Bi", "Bi", "Bi", "Bi", "Bi", "Bi", "Bi", "Bi", "Bi", "Bi", "Bi", "Bi", "Bi", "Bi", "Bi", "Bi", "Bi", "Bi", "Bi", "Bi", "Bi", "Bi", "Bi", "Bi", "Bi", "Bi", "Bi", "Bi", "Bi", "Bi", "Bi", "Bi", "Bi", "Bi", "Bi", "Bi", "Bi", "Bi", "Bi", "Bi", "Bi", "Bi", "Bi", "Bi", "Bi", "Bi", "Bi", "Bi", "Bi", "Bi", "Bi", "Bi", "Bi"], "positions_A": [[-15.936, -4.23, 21.625], [-15.932, -2.134, 23.013], [-14.117, -3.113, 20.303], [-17.793, -1.048, 21.697], [-17.832, 1.091, 23.017], [-15.951, 0.029, 20.413], [-19.645, 2.142, 21.63], [-19.646, 4.284, 22.929], [-17.798, 3.176, 20.321], [-14.099, -1.031, 21.695], [-14.089, 1.122, 23.016], [-12.3, 0.052, 20.317], [-15.961, 2.16, 21.7], [-15.948, 4.333, 22.942], [-14.15, 3.186, 20.31], [-17.795, 5.344, 21.586], [-17.752, 7.461, 22.913], [-15.972, 6.402, 20.219], [-12.273, 2.169, 21.629], [-12.277, 4.326, 22.916], [-10.433, 3.213, 20.259], [-14.116, 5.353, 21.558], [-14.11, 7.474, 22.873], [-12.253, 6.393, 20.219], [-15.942, 8.538, 21.553], [-15.911, 10.635, 22.938], [-14.103, 9.619, 20.217], [-8.583, 2.154, 21.586], [-8.58, 4.273, 22.927], [-6.741, 3.226, 20.257], [-10.423, 5.345, 21.585], [-10.469, 7.451, 22.94], [-8.546, 6.426, 20.316], [-12.27, 8.526, 21.556], [-12.3, 10.632, 22.915], [-10.376, 9.581, 20.308], [-14.11, 11.728, 21.583], [-14.103, 13.859, 22.928], [-12.258, 12.786, 20.259], [-2.45, 8.471, 17.182], [-5.578, 5.261, 17.188], [-1.226, 4.257, 17.269], [-8.596, 2.134, 17.163], [-4.266, 1.094, 17.177], [0.078, -0.015, 17.184], [-7.395, -2.048, 17.188], [-6.757, 9.571, 17.102], [-9.864, 6.396, 17.178], [-10.409, 3.917, 15.492], [-4.256, 10.271, 15.523], [-9.241, -0.33, 15.498], [-7.4, 7.057, 15.521], [-3.094, 5.97, 15.578], [-8.021, -4.553, 15.576], [-6.142, 2.807, 15.493], [-1.775, 1.785, 15.575], [-4.927, -1.372, 15.523], [-11.053, 1.418, 12.96], [-4.913, 7.8, 12.96], [-9.825, -2.836, 12.96], [-7.983, 4.609, 12.96], [-3.684, 3.545, 12.96], [-8.597, -7.091, 12.96], [-6.755, 0.354, 12.96], [-2.456, -0.709, 12.96], [-5.527, -3.9, 12.96], [-6.141, -6.382, 11.318], [-9.211, -9.572, 11.318], [-8.597, 2.127, 11.318], [-3.07, -3.191, 11.318], [-2.456, 8.509, 11.318], [-7.369, -2.127, 11.318], [-5.527, 5.318, 11.318], [-1.228, 4.254, 11.318], [-4.298, 1.064, 11.318], [-10.439, 3.9, 8.747], [-4.298, 10.282, 8.747], [-9.211, -0.354, 8.747], [-7.369, 7.091, 8.747], [-3.07, 6.027, 8.747], [-7.983, -4.609, 8.747], [-6.141, 2.836, 8.747], [-1.842, 1.773, 8.747], [-4.913, -1.418, 8.747], [-5.527, -3.9, 7.099], [-8.597, -7.091, 7.099], [-7.983, 4.609, 7.099], [-2.456, -0.709, 7.099], [-11.053, 1.418, 7.099], [-6.755, 0.354, 7.099], [-4.913, 7.8, 7.099], [-9.825, -2.836, 7.099], [-3.684, 3.545, 7.099]]}}, {"contact_thickness": "8 planes", "contact_strains": [-0.0202, -0.0202], "area_A2": 152.83, "weight": 0.5, "values": {"electron_barrier_eV": 0.405, "hole_barrier_eV": 1.337, "work_function_of_slab_underside_eV": 3.983, "vacuum_level_change_on_adding_sheet_eV": 0.536, "rigid_work_of_separation_J_per_m2": 0.322, "spacing_between_outer_planes_A": 3.114}, "largest_force_eV_per_A": 0.031, "structure_from_learned_potential": {"cell_A": [[-3.684, 12.763, 0.0], [-9.211, -9.572, 0.0], [0.0, 0.0, 34.272]], "symbols": ["Pt", "Se", "Se", "Pt", "Se", "Se", "Pt", "Se", "Se", "Pt", "Se", "Se", "Pt", "Se", "Se", "Pt", "Se", "Se", "Pt", "Se", "Se", "Pt", "Se", "Se", "Pt", "Se", "Se", "Pt", "Se", "Se", "Pt", "Se", "Se", "Pt", "Se", "Se", "Pt", "Se", "Se", "Bi", "Bi", "Bi", "Bi", "Bi", "Bi", "Bi", "Bi", "Bi", "Bi", "Bi", "Bi", "Bi", "Bi", "Bi", "Bi", "Bi", "Bi", "Bi", "Bi", "Bi", "Bi", "Bi", "Bi", "Bi", "Bi", "Bi", "Bi", "Bi", "Bi", "Bi", "Bi", "Bi", "Bi", "Bi", "Bi", "Bi", "Bi", "Bi", "Bi", "Bi", "Bi", "Bi", "Bi", "Bi", "Bi", "Bi", "Bi", "Bi", "Bi", "Bi", "Bi", "Bi", "Bi", "Bi", "Bi", "Bi", "Bi", "Bi", "Bi", "Bi", "Bi", "Bi", "Bi", "Bi", "Bi", "Bi", "Bi", "Bi", "Bi", "Bi", "Bi"], "positions_A": [[-11.676, 1.128, 25.943], [-11.664, 3.293, 27.213], [-9.86, 2.161, 24.57], [-13.511, 4.31, 25.852], [-13.476, 6.428, 27.188], [-11.683, 5.369, 24.491], [-15.335, 7.498, 25.881], [-15.332, 9.602, 27.264], [-13.514, 8.609, 24.56], [-9.828, 4.319, 25.832], [-9.826, 6.441, 27.16], [-7.97, 5.362, 24.493], [-11.658, 7.503, 25.825], [-11.633, 9.607, 27.205], [-9.817, 8.581, 24.49], [-13.496, 10.7, 25.933], [-13.49, 12.845, 27.266], [-11.689, 11.782, 24.569], [-7.985, 7.495, 25.831], [-8.012, 9.608, 27.193], [-6.099, 8.549, 24.571], [-9.824, 10.696, 25.848], [-9.818, 12.824, 27.197], [-7.972, 11.752, 24.52], [-11.669, 13.899, 25.885], [-11.67, 16.046, 27.193], [-9.831, 14.943, 24.518], [-4.295, 7.491, 25.941], [-4.327, 9.631, 27.272], [-2.457, 8.571, 24.654], [-6.15, 10.682, 25.89], [-6.147, 12.825, 27.2], [-4.305, 11.722, 24.58], [-7.981, 13.883, 25.851], [-7.979, 16.003, 27.197], [-6.142, 14.955, 24.517], [-9.82, 17.073, 25.851], [-9.861, 19.183, 27.212], [-7.951, 18.152, 24.574], [-2.46, 8.505, 21.439], [-5.565, 5.336, 21.485], [-1.272, 4.204, 21.495], [-8.53, 2.124, 21.492], [-4.307, 1.073, 21.468], [0.028, 0.032, 21.489], [-7.369, -2.157, 21.492], [-6.79, 9.647, 21.494], [-9.827, 6.392, 21.563], [-10.38, 3.911, 19.866], [-4.313, 10.317, 19.84], [-9.184, -0.357, 19.834], [-7.403, 7.15, 19.865], [-3.096, 5.998, 19.83], [-8.014, -4.654, 19.865], [-6.114, 2.86, 19.793], [-1.848, 1.739, 19.801], [-4.954, -1.388, 19.799], [-11.053, 1.418, 17.236], [-4.913, 7.8, 17.236], [-9.825, -2.836, 17.236], [-7.983, 4.609, 17.236], [-3.684, 3.545, 17.236], [-8.597, -7.091, 17.236], [-6.755, 0.354, 17.236], [-2.456, -0.709, 17.236], [-5.527, -3.9, 17.236], [-6.141, -6.382, 15.585], [-9.211, -9.572, 15.585], [-8.597, 2.127, 15.585], [-3.07, -3.191, 15.585], [-2.456, 8.509, 15.585], [-7.369, -2.127, 15.585], [-5.527, 5.318, 15.585], [-1.228, 4.254, 15.585], [-4.298, 1.064, 15.585], [-10.439, 3.9, 12.967], [-4.298, 10.282, 12.967], [-9.211, -0.354, 12.967], [-7.369, 7.091, 12.967], [-3.07, 6.027, 12.967], [-7.983, -4.609, 12.967], [-6.141, 2.836, 12.967], [-1.842, 1.773, 12.967], [-4.913, -1.418, 12.967], [-5.527, -3.9, 11.318], [-8.597, -7.091, 11.318], [-7.983, 4.609, 11.318], [-2.456, -0.709, 11.318], [-11.053, 1.418, 11.318], [-6.755, 0.354, 11.318], [-4.913, 7.8, 11.318], [-9.825, -2.836, 11.318], [-3.684, 3.545, 11.318], [-6.141, -6.382, 8.658], [-9.211, -9.572, 8.658], [-8.597, 2.127, 8.658], [-3.07, -3.191, 8.658], [-2.456, 8.509, 8.658], [-7.369, -2.127, 8.658], [-5.527, 5.318, 8.658], [-1.228, 4.254, 8.658], [-4.298, 1.064, 8.658], [-4.913, -1.418, 7.0], [-7.983, -4.609, 7.0], [-7.369, 7.091, 7.0], [-1.842, 1.773, 7.0], [-10.439, 3.9, 7.0], [-6.141, 2.836, 7.0], [-4.298, 10.282, 7.0], [-9.211, -0.354, 7.0], [-3.07, 6.027, 7.0]]}, "structure_after_dft": {"cell_A": [[-3.684, 12.763, 0.0], [-9.211, -9.572, 0.0], [0.0, 0.0, 34.272]], "symbols": ["Pt", "Se", "Se", "Pt", "Se", "Se", "Pt", "Se", "Se", "Pt", "Se", "Se", "Pt", "Se", "Se", "Pt", "Se", "Se", "Pt", "Se", "Se", "Pt", "Se", "Se", "Pt", "Se", "Se", "Pt", "Se", "Se", "Pt", "Se", "Se", "Pt", "Se", "Se", "Pt", "Se", "Se", "Bi", "Bi", "Bi", "Bi", "Bi", "Bi", "Bi", "Bi", "Bi", "Bi", "Bi", "Bi", "Bi", "Bi", "Bi", "Bi", "Bi", "Bi", "Bi", "Bi", "Bi", "Bi", "Bi", "Bi", "Bi", "Bi", "Bi", "Bi", "Bi", "Bi", "Bi", "Bi", "Bi", "Bi", "Bi", "Bi", "Bi", "Bi", "Bi", "Bi", "Bi", "Bi", "Bi", "Bi", "Bi", "Bi", "Bi", "Bi", "Bi", "Bi", "Bi", "Bi", "Bi", "Bi", "Bi", "Bi", "Bi", "Bi", "Bi", "Bi", "Bi", "Bi", "Bi", "Bi", "Bi", "Bi", "Bi", "Bi", "Bi", "Bi", "Bi", "Bi"], "positions_A": [[-11.676, 1.126, 25.947], [-11.665, 3.297, 27.193], [-9.864, 2.153, 24.557], [-13.511, 4.31, 25.836], [-13.47, 6.427, 27.163], [-11.687, 5.367, 24.47], [-15.337, 7.498, 25.873], [-15.331, 9.595, 27.259], [-13.518, 8.613, 24.549], [-9.832, 4.318, 25.81], [-9.828, 6.438, 27.126], [-7.968, 5.359, 24.472], [-11.658, 7.503, 25.804], [-11.629, 9.601, 27.186], [-9.818, 8.582, 24.468], [-13.5, 10.697, 25.938], [-13.488, 12.848, 27.261], [-11.698, 11.779, 24.561], [-7.986, 7.491, 25.81], [-8.016, 9.598, 27.167], [-6.094, 8.546, 24.56], [-9.826, 10.692, 25.832], [-9.819, 12.822, 27.177], [-7.973, 11.749, 24.508], [-11.672, 13.896, 25.875], [-11.677, 16.05, 27.166], [-9.832, 14.941, 24.507], [-4.298, 7.49, 25.946], [-4.334, 9.63, 27.266], [-2.458, 8.568, 24.658], [-6.15, 10.68, 25.881], [-6.15, 12.823, 27.18], [-4.303, 11.715, 24.57], [-7.983, 13.882, 25.836], [-7.98, 16.001, 27.177], [-6.142, 14.953, 24.506], [-9.824, 17.072, 25.836], [-9.868, 19.179, 27.192], [-7.948, 18.155, 24.565], [-2.457, 8.502, 21.346], [-5.566, 5.33, 21.414], [-1.278, 4.2, 21.429], [-8.522, 2.114, 21.424], [-4.3, 1.075, 21.4], [0.032, 0.032, 21.419], [-7.364, -2.16, 21.422], [-6.783, 9.652, 21.427], [-9.824, 6.388, 21.504], [-10.375, 3.914, 19.812], [-4.31, 10.325, 19.768], [-9.172, -0.362, 19.761], [-7.406, 7.147, 19.811], [-3.1, 5.991, 19.757], [-8.008, -4.66, 19.813], [-6.115, 2.853, 19.725], [-1.843, 1.745, 19.733], [-4.943, -1.392, 19.735], [-11.053, 1.418, 17.188], [-4.913, 7.8, 17.188], [-9.825, -2.836, 17.188], [-7.983, 4.609, 17.188], [-3.684, 3.545, 17.188], [-8.597, -7.091, 17.188], [-6.755, 0.354, 17.188], [-2.456, -0.709, 17.188], [-5.527, -3.9, 17.188], [-6.141, -6.382, 15.54], [-9.211, -9.572, 15.54], [-8.597, 2.127, 15.54], [-3.07, -3.191, 15.54], [-2.456, 8.509, 15.54], [-7.369, -2.127, 15.54], [-5.527, 5.318, 15.54], [-1.228, 4.254, 15.54], [-4.298, 1.064, 15.54], [-10.439, 3.9, 12.996], [-4.298, 10.282, 12.996], [-9.211, -0.354, 12.996], [-7.369, 7.091, 12.996], [-3.07, 6.027, 12.996], [-7.983, -4.609, 12.996], [-6.141, 2.836, 12.996], [-1.842, 1.773, 12.996], [-4.913, -1.418, 12.996], [-5.527, -3.9, 11.352], [-8.597, -7.091, 11.352], [-7.983, 4.609, 11.352], [-2.456, -0.709, 11.352], [-11.053, 1.418, 11.352], [-6.755, 0.354, 11.352], [-4.913, 7.8, 11.352], [-9.825, -2.836, 11.352], [-3.684, 3.545, 11.352], [-6.141, -6.382, 8.766], [-9.211, -9.572, 8.766], [-8.597, 2.127, 8.766], [-3.07, -3.191, 8.766], [-2.456, 8.509, 8.766], [-7.369, -2.127, 8.766], [-5.527, 5.318, 8.766], [-1.228, 4.254, 8.766], [-4.298, 1.064, 8.766], [-4.913, -1.418, 7.117], [-7.983, -4.609, 7.117], [-7.369, 7.091, 7.117], [-1.842, 1.773, 7.117], [-10.439, 3.9, 7.117], [-6.141, 2.836, 7.117], [-4.298, 10.282, 7.117], [-9.211, -0.354, 7.117], [-3.07, 6.027, 7.117]]}}], "run_times": ["starting structure from the learned potential PET-MAD, 2 runs (93 to 111 atoms): 30 to 40 s each on 16 vCPUs (Intel Xeon).", "r²SCAN+rVV10 relaxation in our DFT code (93 atoms): 1,605 s on 16 vCPUs (Intel Xeon).", "r²SCAN+rVV10 single point in our DFT code, 2 runs (93 to 111 atoms): 255 to 294 s each on 60 vCPUs (AMD EPYC).", "r²SCAN+rVV10 single points on the whole and its two parts in our DFT code (93 atoms): 367 s on 16 vCPUs (Intel Xeon).", "r²SCAN+rVV10 relaxation in our DFT code (111 atoms): 323 s on 60 vCPUs (AMD EPYC).", "r²SCAN+rVV10 single points on the whole and its two parts in our DFT code (111 atoms): 215 s on 60 vCPUs (AMD EPYC)."]}